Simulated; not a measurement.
{"formula": "SnNb2O6", "space_group": "C2/c", "property": "the gap and the moments in a hybrid functional", "method": {"name": "a hybrid functional, starting from the crystal as relaxed in r²SCAN", "program": "dft", "settings": {"hybrid": "B3LYP"}, "run_in": "B3LYP", "as_run": ["The DFT code calculated the crystal as relaxed in r²SCAN, with no atom moved, in B3LYP, which has 20% exact exchange at every range, with parameters fitted to molecules."], "in_general": "Bands and any moments are made self-consistent in the hybrid from the ground state's magnetic order, with atoms held and without spin–orbit coupling. The less a crystal screens, the more exact exchange it needs. In our tests against 125 nonmagnetic solids' measured gaps, HSE06 was mostly nearer where PBE0 gave under 5 eV, which averaged 0.5 too wide. PBE0 was nearer above. Beyond 6.5 eV both fell short. The DFT code gives the levels and the moments, and our own scripts find the band edges among them."}, "notes": ["The DFT code calculated the crystal as relaxed in r²SCAN, with no atom moved, in B3LYP, which has 20% exact exchange at every range, with parameters fitted to molecules."], "structure": {"cell": {"a": 17.168, "b": 4.892, "c": 5.586, "beta": 91.4}, "sites": [["Sn", "4e", 0, 0.2273, 0.25], ["Nb", "8f", 0.1699, 0.2407, 0.6749], ["O", "8f", 0.0729, 0.0804, 0.5931], ["O", "8f", 0.1435, 0.4605, 0.9267], ["O", "8f", 0.2192, 0.0607, 0.3508]], "relaxed_in": "r²SCAN", "starting_structure": "a measured one from the Crystallography Open Database"}, "values": {"band_gap_by_B3LYP_in_eV": 3.0}, "notes_on_the_results": {"notes": ["Band gap (B3LYP): 3.00 eV, indirect, from the zone-boundary point k = (1, 0, 0) to a point near k = (0.98, 0.27, −0.14). The least direct gap is 3.13 eV, at a point near k = (0.99, 0.21, 0.05). r²SCAN's own gap is 1.93 eV, and its least direct gap is 2.04 eV. Here k is in the reciprocal axes of the conventional cell."]}, "run_times": {"this_calculation": ["B3LYP single point with band energies (18 atoms, 36 k-points, bands at 6 k-points): 41 s on 16 vCPUs (Intel Xeon)."]}}